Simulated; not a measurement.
{"formula": "Na2S", "space_group": "Fm-3m", "property": "Seebeck coefficient against doping and temperature", "of": {"carriers": "electrons"}, "method": {"name": "Boltzmann equation at a constant relaxation time, on r²SCAN's bands with spin–orbit coupling", "program": "The DFT code and BoltzTraP2 26.3.1", "known_error": "In our only tests with gaps over 1 eV in r²SCAN, on three oxides and TiCoSb, whose gaps reach 2.2 eV, it fell short of all 14 measured coefficients, typically by a third."}, "notes": ["BoltzTraP2 interpolated the bands from 87 k-points that symmetry leaves distinct, and misses further points near the edges by about 1 meV.", "Each mass is that of one parabolic band with as many electrons and the same conductivity or Seebeck coefficient.", "While one sign of carrier conducts, the coefficient depends on how the relaxation time changes with energy, and not on its length. The second set of values has scattering in proportion to the density of states, which in doped crystals missed measurements by more, nearly always falling short, and sometimes had the wrong sign.", "The highest power factor is sought among the dopings of 10¹⁷ to 10²¹ per cm³ that give the coefficient the carriers' own sign, and leave the Fermi level within 0.5 eV of the gap.", "Doping only moves the Fermi level in the static crystal's bands, which is crude at 10²¹ per cm³. Phonon drag and polarons are left out, and whether the crystal can be so doped or so heated isn't calculated.", "The remaining notes are on the crystal's structure and ground state.", "The gap in r²SCAN is typically 20 to 30% too narrow, by our tests."], "caution": "Some of these results are doubtful; see the notes after them.", "structure": {"cell": {"a": 6.509}, "sites": [["Na", "8c", 0.25, 0.25, 0.25], ["S", "4a", 0, 0, 0]], "relaxed_in": "r²SCAN", "starting_structure": "a measured one from the Crystallography Open Database"}, "values": {"net_doping_per_cm3": [1e+18, 1e+19, 1e+20, 1e+21], "seebeck_coefficient_microvolt_per_K": {"300 K": [-345, -161, -45, null], "600 K": [-435, -243, -87, null], "900 K": [-490, -294, -123, null]}, "seebeck_coefficient_with_scattering_by_density_of_states_microvolt_per_K": {"300 K": [-295, -121, -25, null], "600 K": [-385, -195, -53, null], "900 K": [-437, -243, -80, null]}, "conductivity_over_relaxation_time_1e18_per_ohm_m_s": {"300 K": [0.087, 0.86, 7.9, null], "600 K": [0.084, 0.83, 7.7, null], "900 K": [0.081, 0.8, 7.5, null]}, "fermi_level_above_the_conduction_band_bottom_eV": {"300 K": [-0.04, 0.04, 0.23, null], "600 K": [-0.13, 0.0, 0.22, null], "900 K": [-0.25, -0.06, 0.21, null]}, "conductivity_mass_in_electron_masses": {"300 K": [0.32, 0.33, 0.36, null], "600 K": [0.34, 0.34, 0.37, null], "900 K": [0.35, 0.35, 0.37, null]}, "seebeck_mass_in_electron_masses": {"300 K": [0.31, 0.32, 0.33, null], "600 K": [0.32, 0.32, 0.33, null], "900 K": [0.32, 0.32, 0.33, null]}, "highest_power_factor_over_relaxation_time_1e10_W_per_m_K2_s": {"300 K": 2.3, "600 K": 6.3, "900 K": 11}, "doping_at_that_power_factor_per_cm3": {"300 K": 2e+19, "600 K": 4e+19, "900 K": 8e+19}, "seebeck_coefficient_at_that_power_factor_microvolt_per_K": {"300 K": -130, "600 K": -135, "900 K": -135}, "gap_of_these_bands_eV": 3.07}, "ground_state": {"method": "r²SCAN", "program": "dft", "energy_above_hull_meV_per_atom": 0, "magnetic_order": "none"}, "notes_on_the_results": {"notes": ["The bands have a gap of 3.07 eV, against a gap of 3.09 eV without spin–orbit coupling.", "Within 0.3 eV of their bottom, the conduction bands have minima at Γ (one valley).", "A null Seebeck coefficient at one doping is where the Fermi level would lie over 0.5 eV beyond the gap, which wasn't calculated.", "The remaining notes are on the crystal's structure and ground state.", "Learned potentials relaxed some other structures of this formula and put them higher, and DFT didn't calculate them, so one may still be lower."]}, "run_times": {"this_property": ["r²SCAN+SOC single point with band energies, 3 runs (3 atoms, 5×5×5 k-mesh): from 4 s (bands at 10 k-points) to 9 s (bands at 72 k-points) on 4 vCPUs, summing to 18 s.", "BoltzTraP2, band interpolation and Boltzmann transport (3 atoms, 4 bands, 87 irreducible k-points): 5 s on 4 vCPUs (AMD EPYC).", "BoltzTraP2, band interpolation and search for valleys (3 atoms, 4 bands, 87 irreducible k-points): 6 s on 4 vCPUs (Intel Xeon).", "Together these used 1.9 vCPU-minutes."]}}